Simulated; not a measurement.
{"film": "Ru", "face": "Ru(0001)", "precursor": "Ru(dmpd)2", "co_reactants": ["chd"], "abbreviations": {"dmpd": "2,4-dimethylpentadienyl, C7H11", "Hdmpd": "2,4-dimethyl-1,3-pentadiene, C7H12", "chd": "1,3-cyclohexadiene, C6H8", "C6H6": "benzene, C6H6"}, "about": "A calculated cycle of thermal atomic layer deposition (ALD), in growth on one face of the film itself, so it says nothing of nucleation on another material. Its values are calculated, and use a measurement only where they say so. The precursor and the process may never have been tried, and volatility wasn't calculated. * marks an adsorbed species, (g) a gas and (s) a solid. Formulas show which atoms are joined, and no multiple bonds.", "caveat": "In rev-vdW-DF2's tests of this slab with Cl, CO and an adatom, a finer k-mesh than the energies' moved an energy of adsorption by up to 0.01 eV (0.5%), a wider cell (where the site was the same) by 0.01 eV (0.6%), and more held layers by 0.07 eV (3.3%), where the percentages are of those energies' mean size.", "series": ["Thermal ALD on Ru(0001) with chd, in which the metal's precursor changes", "Thermal ALD on Ru(0001) from Ru(dmpd)2, in which the co-reactant changes", "Thermal ALD from Ru(dmpd)2 and chd, in which the film or its face changes"], "conditions": "Ru(dmpd)2 at 10 Pa for 2 s, then chd at 100 Pa for 10 s, each followed by 5 s in vacuum.", "method": {"slab": "The slab was cut from the crystal at rev-vdW-DF2's lattice (a = 2.711, c = 4.276 Å), and is 6.4 Å thick, with its lowest 50% of atoms held.", "dft": "Plane-wave PAW DFT in our DFT code. Each adsorbed fragment and each step was calculated alone on a slab about 11 to 14 Å wide. Learned potentials proposed poses and paths, and rev-vdW-DF2 gave the structures and the adsorbates' harmonic vibrations. r²SCAN+rVV10, optB88-vdW and RPBE are single points on those. optB88-vdW is close kin to rev-vdW-DF2, so their agreement shows little. RPBE has no dispersion, and can leave a molecule unbound on those structures, which acts as a false barrier to its landing, so its kinetics means little for bulky precursors.", "network": "The steps were listed by rule: the loss of each ligand, the scissions of small fragments, chosen transfers of H and of ligands, and the ways to volatile products. A step outside that list may be faster. A metal complex or silane that any of our cycles doses is taken only in the pose in which it lands, even where a step makes it on the face. Some have a form that is lower by 0.2 to about 2 eV, so such a step can be far too slow. A larger ligand breaks down only by the one or two routes that a rough search with the learned potential PET-MAD found easiest, and takes H in one order. That choice matters: for one Ru precursor, adding other cycles' carbon fragments cut the growth 7 to 600 times, and the precursor's own deposition thousands of times.", "rates": "Harmonic transition-state theory, on the adsorbates' own modes less a saddle's lowest, with those under 50 cm⁻¹ raised to that, and ideal gases with their full entropy. There's no tunnelling, and equivalent paths count once. Diffusion and a molecule's landing in its adsorbed state are assumed to have no barrier. An atom joins or leaves a solid, with no barrier, as a bare adatom. On a flat face a lone one usually lies well above the solid, so the last ligand may leave more easily at a real step or island. A metal atom can also do so with one of the face's O, as at a kink, and in a further run with one halogen. Either can give etching, which may or may not be real. Where DFT's layers of a compound film's own elements, or of Al or Zn, gather into islands, atoms also pass straight between those and the solids, which can speed etching as well as growth, though a step's values are a lone adatom's. Other atoms first have to leave theirs.", "simulation": "Our own mean-field rate equations, with 15 sites a nm² and nothing fitted to measurements, ran from the clean face for up to 100 cycles. Residues can go on building up for thousands, so even a growth that isn't marked as still changing may later fall, or stop. By-products never return, one with a metal, Si or B but no C or H leaves no faster than its vapour pressure in that functional allows (where it isn't also a reactant, and the calculated solids and 100 Pa of O2 can make it up; RPBE's is often many powers of ten above the others', and can give false etching), and the face keeps its structure. In a cycle, residues stay on top and block the face, and a solid that their chemical potentials favour is only noted. The precursor was also run by itself, on the steps that all its cycles on this face share, and once more with its metal's carbides, nitrides, oxides and phosphides free to grow and one atomic layer of the film within reach. Any carbon of its own can also become graphite, with no barrier, in a third such run, and in no other. In those three its own O, and its N except on a nitride, are crowded as its other fragments are. No other solid has a surface of its own, so the model can miss the growth of an oxide that ends a real window. The cycles ended sooner only where they repeated exactly, or were very slow to integrate. Any others are marked as still changing if their deposit varied by over 5% plus 0.005 atoms a nm² in the last 30, unless they swing. A swing's mean can depend on the time steps. Bare foreign adatoms that are under 1e-20 a site name no solid, unless the face also holds islands of them, or bare carbon chains.", "crowding": "A fragment's binding weakens as in DFT's layers of it, or of one with the same two or more atoms other than H, and steeply beyond the densest, which a small cell can make too sharp for a large ligand. Any other, and NH3, is raised by the layer's spreading pressure times its van der Waals footprint, and if it's volatile by at most its binding. Any attraction in DFT's layers is left out, unless single atoms gather into islands. A gas with a calculated vapour pressure counts as volatile above 1e-4 Pa, a sharp switch that can itself start or stop the growth. Only this cycle's own layers lend their curves, so another cycle on this face may crowd the same fragment differently. A molecule that may lie on top of the layer takes almost no room, so one that evaporates slowly can pile up past a layer. A metal complex's saddle is raised as its reactants are, and any other by the mean of its two sides. There are no hydrogen bonds between unlike species, so NH3 and H2O are hindered too much. In 5678 of our rev-vdW-DF2 calculations of a fragment or a saddle in a layer of another, made after this rule was chosen, the mean rise was 0.52 eV, and 0.80 eV by this rule, whose mean error was 0.50 eV (77% of the rises' mean size). 40% of those layers were of O, CO, Cl or F, and 75% on pure metals. A full layer can jam, since a step's products need their whole size in it, which can give a false lack of growth. Growth can be very sensitive to those sizes: making one residue 7% smaller cut one cycle's a hundredfold, and giving fragments that differ only in H their own sizes, in place of one, moved some onsets by over 200 K, in several functionals alike. The model also assumes that H crowds only H, that bare metal atoms crowd only each other, that a co-reactant's own O, N, halogen, Si, B, Al or Zn species crowd only each other (but for O beside a halide or oxide precursor), and that all the rest crowd each other. In DFT's layers those groups do crowd each other. The assumption stands in for a real layer's defects and for reactions on top of it, so the groups' amounts can add up to more than a real face holds. One further run has a single group. Where a layer was calculated in two cells, and its lone fragment binds more strongly in the wider one than in the narrower, that gain is left out, as is any smaller repulsion."}, "checks_against_measurements": ["This model missed our pass mark against published processes (70% of each outcome right, and temperatures within 50 K, better than guessing their median and 75% in order). So did an earlier version, whose cases guided its changes. It ran at its own doses, on flat faces, and is fitted to no case, but wasn't built blind to any. Growth counted, self-limited or not, at any temperature that the paper tried, unless one foreign solid stayed favoured. The figures are rev-vdW-DF2's. Its new cases are too few for a pass. Of 6 processes that grew the metal, it grew it in 3, but all of those are just old cases with one more dose. In 6 that grew an oxide or a nitride, it grew no metal, but nothing else either. For 7 precursors, its temperatures of decomposition were a mean 219 K from the published ones (42% of the absolute temperature; +162 K with its sign), or 120 K (23%; +40 K) if their carbon can become graphite, against 85 K for guessing their median. Many of the published ones are only upper bounds, and one is disputed. On the old cases, which are no test of the changes, it grew the metal in 19 of the 24 that did (RPBE in 4, and rev-vdW-DF2 in 2 if every adsorbate crowds every other), and wrongly in 3 of the 11 that didn't. It was off by 78 K (16%; +58 K) in 18 lowest reported temperatures of growth, against 47 K for guessing, and by 267 K (50%; +255 K) in 8 of decomposition, or 126 K (24%; +37 K) with graphite, against 86 K. Temperatures outside 50 to 650 °C count as those ends, and without graphite 9 of the 15 precursors didn't decompose below 650 °C. Most of the processes that grew the metal burn the ligands of Ru, Rh or Ir, and none confirms the model's growth from a chloride, or of a silicide or an aluminide.", "Against the tabulated enthalpies of 26 whole reactions of 12 precursors (halides, carbonyls and RuO₄), for each molecule of precursor, the mean absolute error was 1.57 eV (47% of the mean size) in rev-vdW-DF2, 1.59 (47%) in r²SCAN+rVV10, 1.94 (57%) in optB88-vdW and 1.76 (52%) in RPBE. Every one was too far uphill in every method, so the methods' spread doesn't show this error. VASP repeated three of them in all but RPBE, and was a further 0.05 to 0.36 eV uphill (2% to 13% of the error). In rev-vdW-DF2, 93 differences between them of over 0.3 eV (5.1 on average) were 15% off, and 95% had the right sign. So rev-vdW-DF2 missed our pass mark (0.5 eV and 15%). For 3 that burn two precursors' ligands, the mean absolute error was 5.53 eV (8.9% of the mean size) in rev-vdW-DF2, 4.46 (7.1%) in r²SCAN+rVV10, 5.67 (9.1%) in optB88-vdW and 4.88 (7.8%) in RPBE. So rev-vdW-DF2 missed our pass mark (the same).", "Against 15 barriers of small molecules on Ru, Rh, Ir and NiAl, derived from measurements (three are those of functionals that match molecular beams, one of them RPBE), the mean absolute error was 0.41 eV (46% of the mean size) in rev-vdW-DF2, 0.50 (55%) in r²SCAN+rVV10, 0.35 (39%) in optB88-vdW and 0.16 (18%) in RPBE. On average rev-vdW-DF2 put the 7 from the gas 0.56 eV (77%) too low, the 5 splittings on the surface 0.29 eV (31%) too low and the 3 recombinations 0.28 eV (22%) too high. In rev-vdW-DF2, 29 differences between them of over 0.2 eV (0.87 on average) were 58% off, and 86% had the right sign. So rev-vdW-DF2 missed our pass mark (0.2 eV and 25%, with differences under 50% off and 85% right in sign). RPBE met it. Trends between faces are barely tested. No measured case had a halogen, a precursor or a large ligand, or was on Mo or a silicide.", "Against 9 binding energies of H, O and small molecules on Ru, Rh and Ir, derived from measurements, the mean absolute error was 0.33 eV (29% of the mean size) in rev-vdW-DF2, 0.49 (43%) in r²SCAN+rVV10, 0.33 (29%) in optB88-vdW and 0.29 (25%) in RPBE. In rev-vdW-DF2, all of them were too strong. RPBE's error is mostly that of NH₃ and two alkanes, which it binds too weakly or not at all. In rev-vdW-DF2, 7 differences between them of over 0.2 eV (0.61 on average) were 25% off, and 100% had the right sign. So rev-vdW-DF2 missed our pass mark (0.2 eV and 25%, with differences under 50% off and 85% right in sign). Trends between faces are barely tested. No measured case had a halogen, a precursor or a large ligand, or was on Mo or a compound."], "this_network": {"fragments": 72, "steps": {"with a saddle": 85, "with an estimated top": 2}, "layers": 7}, "how_steps_are_given": "Each functional's list is the reaction energy and the barrier (electronic, in eV), and log10 of the rate constant per second at 200, 300 and 400 °C. All are for the bare face, and count from reactants that lie apart, so crowding changes them. A rate is the constant times each reactant's coverage, and a landing's is for one site at its dose's pressure. The bonds and the prefactor are rev-vdW-DF2's, and the prefactor goes with the electronic barrier at 300 °C. The lists of fastest steps rank only scissions, chosen transfers and desorption, and not additions or most other reverse steps, which may be faster.", "cycle": {"simulation": "rev-vdW-DF2's at 400 °C", "outcome": "no growth of Ru, with solid C favoured", "route": "A closed route for one unit of film, which doesn't run at any useful rate. It's pieced together from the commonest steps in any of that simulation's cycles, with a preference for taking up a co-reactant and for ordinary by-products.", "net": {"reaction": "Ru(dmpd)2(g) + 4 chd(g) → Ru(s) + 4 cyclo[CH2CH2CH2CH2CHCH](g) + 7/3 C6H6(g)", "electronic energy, and free energy at 200, 300 and 400 °C with each gas at 1 bar, in eV": {"rev-vdW-DF2": [-4.48, -5.02, -5.15, -5.27], "r²SCAN+rVV10": [-4.6, -5.14, -5.27, -5.39], "optB88-vdW": [-4.46, -5.0, -5.13, -5.25], "RPBE": [-4.86, -5.39, -5.52, -5.64]}, "agreement": "The functionals agree on the sign at 300 °C, where they differ by up to 0.39 eV, or 7% of its mean size.", "by_other_methods": {"about": "Enthalpy at 298 K, partly from measurement. The gases and the solid's free atoms are in each method, in Gaussians, with rev-vdW-DF2's vibrations. The atoms condense by their elements' measured enthalpies of sublimation (CRC Handbook, 2000), and a compound forms from its elements in rev-vdW-DF2. It has no spin–orbit coupling, whose lowering of a heavy atom would put deposition further downhill. No rate or simulation uses it. Against the tabulated enthalpies of 12 reductions of gaseous halides and oxides by H₂, the mean absolute error was 0.46 eV (20% of the mean size) in ωB97M-V, 0.55 (23%) in ωB97M(2) and 0.35 (15%) in CCSD(T). So ωB97M-V missed our pass mark (0.5 eV and 15%). On the 26 reactions by which the slabs' methods were checked, the mean absolute error was 0.72 eV (21% of the mean size) in ωB97M-V, 0.85 (25%) in ωB97M(2) and 0.32 (9.4%) in CCSD(T). On the 3 that burn ligands, the mean absolute error was 1.68 eV (2.7% of the mean size) in ωB97M-V, 1.68 (2.7%) in ωB97M(2) and 0.32 (2.1%) in CCSD(T) (on the 1 that gave a value). No scored case had Rh or Ir.", "enthalpy_at_25_°C_eV": {"CCSD(T)": -4.06, "ωB97M-V": -4.82, "ωB97M(2)": -3.96}}}, "doses": [{"dose": "Ru(dmpd)2", "sum": "Ru(dmpd)2(g) + 30 CCHC* → Ru(s) + 16 CCHCHCCHC* + 2 CCHCHC*", "steps": [{"step": "Ru(dmpd)2(g) → Ru(dmpd)2*", "rev-vdW-DF2": [-1.45, 0.0, 3.7, 3.6, 3.6], "r²SCAN+rVV10": [-1.95, 0.0, 3.7, 3.6, 3.6], "optB88-vdW": [-1.42, 0.0, 3.7, 3.6, 3.6], "RPBE": [0.96, 0.96, -10.4, -8.7, -7.5]}, {"step": "Ru(dmpd)2* → Ru(CH3C(CH)CHC(CH2)CH3)(dmpd)* + H*", "rev-vdW-DF2": [-3.03, 0.23, 12.1, 12.3, 12.5], "r²SCAN+rVV10": [-3.22, 0.25, 11.9, 12.1, 12.3], "optB88-vdW": [-2.74, 0.29, 11.5, 11.8, 12.0], "RPBE": [-1.81, 0.35, 10.8, 11.2, 11.6], "bonds_at_the_saddle": "C–H 1.54 Å", "log10_prefactor": 14.3}, {"step": "Ru(CH3C(CH)CHC(CH2)CH3)(dmpd)* → Ru(dmpd)* + CH3C(CH)CHC(CH2)CH3*", "rev-vdW-DF2": [-0.43, 0.51, 8.1, 9.1, 9.9], "r²SCAN+rVV10": [-0.57, 0.46, 8.6, 9.5, 10.2], "optB88-vdW": [-0.37, 0.45, 8.7, 9.7, 10.3], "RPBE": [-0.68, 0.3, 10.3, 11.0, 11.4], "bonds_at_the_saddle": "Ru–C 2.62 Å", "log10_prefactor": 13.6}, {"step": "Ru(dmpd)* → Ru(CH3C(CH)CHC(CH2)CH3)* + H*", "rev-vdW-DF2": [-0.36, 0.4, 10.2, 10.7, 11.1], "r²SCAN+rVV10": [-0.34, 0.42, 10.0, 10.6, 11.0], "optB88-vdW": [-0.3, 0.48, 9.3, 10.0, 10.5], "RPBE": [-0.18, 0.68, 7.2, 8.3, 9.0], "bonds_at_the_saddle": "C–H 1.57 Å", "log10_prefactor": 14.2}, {"step": "Ru(CH3C(CH)CHC(CH2)CH3)* → Ru* + CH3C(CH)CHC(CH2)CH3*", "rev-vdW-DF2": [-0.43, 0.49, 7.2, 8.1, 8.7], "r²SCAN+rVV10": [-0.49, 0.53, 6.8, 7.7, 8.4], "optB88-vdW": [-0.3, 0.52, 6.9, 7.8, 8.5], "RPBE": [-0.19, 0.71, 4.9, 6.1, 7.1], "bonds_at_the_saddle": "Ru–C 3.18 Å", "log10_prefactor": 12.4}, {"step": "CH3C(CH)CHC(CH2)CH3* → CH3C(C)CHC(CH2)CH3* + H*", "times": "2", "rev-vdW-DF2": [-0.42, 0.18, 12.1, 12.3, 12.5], "r²SCAN+rVV10": [-0.47, 0.18, 12.1, 12.4, 12.5], "optB88-vdW": [-0.4, 0.21, 11.8, 12.1, 12.3], "RPBE": [-0.41, 0.2, 11.9, 12.2, 12.4], "bonds_at_the_saddle": "C–H 1.56 Å", "log10_prefactor": 13.9}, {"step": "CH3C(C)CHC(CH2)CH3* → CH3C(C)CHC(CH)CH3* + H*", "times": "2", "rev-vdW-DF2": [-0.51, 0.31, 10.9, 11.3, 11.6], "r²SCAN+rVV10": [-0.6, 0.26, 11.5, 11.8, 12.0], "optB88-vdW": [-0.42, 0.4, 10.0, 10.6, 11.0], "RPBE": [-0.48, 0.34, 10.6, 11.1, 11.4], "bonds_at_the_saddle": "C–H 1.48 Å", "log10_prefactor": 14.0}, {"step": "CH3C(C)CHC(CH)CH3* → CH3C(C)CHC(C)CH3* + H*", "times": "2", "rev-vdW-DF2": [-0.4, 0.16, 12.3, 12.5, 12.6], "r²SCAN+rVV10": [-0.44, 0.16, 12.4, 12.6, 12.7], "optB88-vdW": [-0.39, 0.19, 12.1, 12.3, 12.5], "RPBE": [-0.4, 0.17, 12.2, 12.4, 12.6], "bonds_at_the_saddle": "C–H 1.56 Å", "log10_prefactor": 13.9}, {"step": "CH3C(C)CHC(C)CH3* → CH3C(C)CH* + CH3CC*", "times": "2", "rev-vdW-DF2": [0.49, 1.47, -1.6, 1.1, 2.9], "r²SCAN+rVV10": [0.43, 1.51, -2.0, 0.7, 2.6], "optB88-vdW": [0.57, 1.55, -2.4, 0.4, 2.4], "RPBE": [0.4, 1.47, -1.5, 1.1, 2.9], "bonds_at_the_saddle": "C–C 2.09 Å", "log10_prefactor": 14.0}, {"step": "CH3C(C)CH* → CH3C(C)C* + H*", "times": "2", "rev-vdW-DF2": [0.07, 0.63, 7.6, 8.6, 9.3], "r²SCAN+rVV10": [0.05, 0.65, 7.5, 8.5, 9.2], "optB88-vdW": [0.16, 0.71, 6.8, 7.9, 8.7], "RPBE": [0.14, 0.7, 6.9, 8.0, 8.7], "bonds_at_the_saddle": "C–H 1.66 Å", "log10_prefactor": 14.2}, {"step": "CH3C(C)C* → CH3CC* + C*", "times": "2", "rev-vdW-DF2": [-0.26, 0.82, 5.0, 6.5, 7.6], "r²SCAN+rVV10": [-0.4, 0.82, 5.1, 6.6, 7.6], "optB88-vdW": [-0.23, 0.82, 5.0, 6.5, 7.6], "RPBE": [-0.21, 0.84, 4.9, 6.4, 7.5], "bonds_at_the_saddle": "C–C 2.05 Å", "log10_prefactor": 13.8}, {"step": "CH3CC* → CH3C* + C*", "times": "4", "rev-vdW-DF2": [-0.33, 0.95, 3.1, 4.8, 6.0], "r²SCAN+rVV10": [-0.43, 0.98, 2.9, 4.6, 5.9], "optB88-vdW": [-0.35, 0.95, 3.2, 4.9, 6.1], "RPBE": [-0.28, 0.96, 3.0, 4.7, 5.9], "bonds_at_the_saddle": "C–C 2.07 Å", "log10_prefactor": 13.2}, {"step": "CCHC* → CHC* + C*", "times": "12", "rev-vdW-DF2": [-0.33, 0.91, 4.3, 5.9, 7.1], "r²SCAN+rVV10": [-0.47, 0.86, 4.7, 6.3, 7.4], "optB88-vdW": [-0.3, 0.95, 3.9, 5.6, 6.8], "RPBE": [-0.27, 0.96, 3.7, 5.5, 6.7], "bonds_at_the_saddle": "C–C 1.90 Å", "log10_prefactor": 13.9}, {"step": "CH3C* → CH2C* + H*", "times": "4", "rev-vdW-DF2": [-0.1, 0.47, 8.3, 8.9, 9.4], "r²SCAN+rVV10": [-0.18, 0.42, 8.8, 9.3, 9.8], "optB88-vdW": [-0.01, 0.56, 7.3, 8.1, 8.7], "RPBE": [0.08, 0.64, 6.5, 7.5, 8.2], "bonds_at_the_saddle": "C–H 1.61 Å", "log10_prefactor": 13.1}, {"step": "CH2C* → CHC* + H*", "times": "4", "rev-vdW-DF2": [-0.1, 0.81, 6.2, 7.5, 8.4], "r²SCAN+rVV10": [-0.18, 0.77, 6.6, 7.8, 8.7], "optB88-vdW": [0.03, 0.94, 4.8, 6.3, 7.4], "RPBE": [0.05, 0.93, 4.9, 6.4, 7.4], "bonds_at_the_saddle": "C–H 1.48 Å", "log10_prefactor": 14.6}, {"step": "CCHC* + H* → CHCHC*", "times": "18", "rev-vdW-DF2": [-0.09, 0.56, 7.3, 8.3, 9.1], "r²SCAN+rVV10": [-0.06, 0.6, 6.9, 8.0, 8.8], "optB88-vdW": [-0.17, 0.56, 7.3, 8.4, 9.1], "RPBE": [-0.14, 0.56, 7.3, 8.4, 9.1], "bonds_at_the_saddle": "C–H 1.67 Å", "log10_prefactor": 13.3}, {"step": "CHCHC* + C* → CCHCHC*", "times": "18", "rev-vdW-DF2": [-0.28, 1.02, 2.0, 3.9, 5.3], "r²SCAN+rVV10": [-0.14, 1.16, 0.5, 2.7, 4.2], "optB88-vdW": [-0.3, 1.04, 1.8, 3.8, 5.1], "RPBE": [-0.34, 1.01, 2.1, 4.0, 5.4], "bonds_at_the_saddle": "C–C 2.00 Å", "log10_prefactor": 12.9}, {"step": "CCHCHC* + CHC* → CCHCHCCHC*", "times": "16", "rev-vdW-DF2": [0.03, 1.13, 0.9, 3.0, 4.5], "r²SCAN+rVV10": [0.11, 1.23, -0.1, 2.2, 3.8], "optB88-vdW": [-0.01, 1.15, 0.8, 2.9, 4.4], "RPBE": [0.05, 1.18, 0.4, 2.6, 4.2], "bonds_at_the_saddle": "C–C 1.89 Å", "log10_prefactor": 13.0}, {"step": "Ru* → Ru(s)", "reaction_energy_eV": {"rev-vdW-DF2": -1.34, "r²SCAN+rVV10": -1.37, "optB88-vdW": -1.26, "RPBE": -1.24}}]}, {"dose": "chd", "sum": "4 chd(g) + 16 CCHCHCCHC* + 2 CCHCHC* → 4 cyclo[CH2CH2CH2CH2CHCH](g) + 7/3 C6H6(g) + 30 CCHC*", "steps": [{"step": "chd(g) → chd*", "times": "4", "rev-vdW-DF2": [-2.48, 0.0, 5.0, 4.9, 4.9], "r²SCAN+rVV10": [-2.89, 0.0, 5.0, 4.9, 4.9], "optB88-vdW": [-2.29, 0.0, 5.0, 4.9, 4.9], "RPBE": [-0.72, 0.0, 5.0, 4.9, 4.9]}, {"step": "CCHCHCCHC* → CCHCHC* + CHC*", "times": "41/3", "rev-vdW-DF2": [-0.03, 1.11, 2.3, 4.3, 5.7], "r²SCAN+rVV10": [-0.11, 1.12, 2.2, 4.2, 5.6], "optB88-vdW": [0.01, 1.16, 1.7, 3.8, 5.3], "RPBE": [-0.05, 1.13, 2.1, 4.1, 5.6], "bonds_at_the_saddle": "C–C 1.89 Å", "log10_prefactor": 14.0}, {"step": "CCHCHC* → CHCHC* + C*", "times": "47/3", "rev-vdW-DF2": [0.28, 1.3, -0.4, 1.9, 3.6], "r²SCAN+rVV10": [0.14, 1.3, -0.4, 2.0, 3.6], "optB88-vdW": [0.3, 1.33, -0.7, 1.7, 3.4], "RPBE": [0.34, 1.35, -1.0, 1.5, 3.2], "bonds_at_the_saddle": "C–C 2.00 Å", "log10_prefactor": 13.4}, {"step": "CHCHC* → CCHC* + H*", "times": "47/3", "rev-vdW-DF2": [0.09, 0.65, 7.6, 8.6, 9.3], "r²SCAN+rVV10": [0.06, 0.66, 7.5, 8.5, 9.2], "optB88-vdW": [0.17, 0.73, 6.7, 7.9, 8.7], "RPBE": [0.14, 0.7, 7.0, 8.1, 8.9], "bonds_at_the_saddle": "C–H 1.67 Å", "log10_prefactor": 14.3}, {"step": "chd* + H* → cyclo[CH2CH2CH2CHCHCH]*", "times": "4", "rev-vdW-DF2": [0.26, 0.72, 5.2, 6.6, 7.6], "r²SCAN+rVV10": [0.34, 0.78, 4.6, 6.1, 7.2], "optB88-vdW": [0.14, 0.71, 5.3, 6.7, 7.7], "RPBE": [0.05, 0.65, 5.9, 7.2, 8.1], "bonds_at_the_saddle": "C–H 1.43 Å", "log10_prefactor": 12.9}, {"step": "cyclo[CH2CH2CH2CHCHCH]* + H* → cyclo[CH2CH2CH2CH2CHCH]*", "times": "4", "rev-vdW-DF2": [0.66, 0.76, 4.9, 6.4, 7.4], "r²SCAN+rVV10": [0.72, 0.82, 4.3, 5.9, 7.0], "optB88-vdW": [0.6, 0.77, 4.9, 6.4, 7.4], "RPBE": [0.47, 0.69, 5.6, 7.0, 8.0], "bonds_at_the_saddle": "C–H 1.45 Å", "log10_prefactor": 13.1}, {"step": "cyclo[CH2CH2CH2CH2CHCH]* → cyclo[CH2CH2CH2CH2CHCH](g)", "times": "4", "rev-vdW-DF2": [1.47, 1.47, 1.4, 4.2, 6.1], "r²SCAN+rVV10": [1.8, 1.8, -2.0, 1.3, 3.7], "optB88-vdW": [1.37, 1.37, 2.6, 5.1, 6.9], "RPBE": [-0.09, 0.0, 13.0, 13.1, 13.1], "log10_prefactor": 17.1}, {"step": "CCHCHCCHC* + H* → CCHCHCHCHC*", "times": "7/3", "rev-vdW-DF2": [0.29, 0.82, 4.1, 5.7, 6.9], "r²SCAN+rVV10": [0.29, 0.79, 4.4, 6.0, 7.1], "optB88-vdW": [0.17, 0.79, 4.5, 6.0, 7.1], "RPBE": [0.18, 0.82, 4.1, 5.7, 6.8], "bonds_at_the_saddle": "C–H 1.56 Å", "log10_prefactor": 12.9}, {"step": "CCHCHCHCHC* → cyclo[CCCHCHCHCH]*", "times": "7/3", "rev-vdW-DF2": [0.94, 1.73, -3.9, -0.6, 1.6], "r²SCAN+rVV10": [1.18, 1.98, -6.6, -2.9, -0.3], "optB88-vdW": [0.72, 1.56, -2.0, 0.9, 2.9], "RPBE": [0.4, 1.22, 1.5, 3.8, 5.4], "bonds_at_the_saddle": "C–C 2.00 Å", "log10_prefactor": 14.6}, {"step": "cyclo[CCCHCHCHCH]* + H* → cyclo[CCHCHCHCHCH]*", "times": "7/3", "rev-vdW-DF2": [-0.42, 0.66, 5.9, 7.2, 8.1], "r²SCAN+rVV10": [-0.5, 0.68, 5.7, 7.0, 7.9], "optB88-vdW": [-0.29, 0.67, 5.9, 7.1, 8.0], "RPBE": [0.09, 0.7, 5.5, 6.9, 7.8], "bonds_at_the_saddle": "C–H 1.49 Å", "log10_prefactor": 13.0}, {"step": "cyclo[CCHCHCHCHCH]* + H* → C6H6*", "times": "7/3", "rev-vdW-DF2": [-0.28, 0.55, 7.4, 8.4, 9.2], "r²SCAN+rVV10": [-0.26, 0.6, 6.9, 8.0, 8.8], "optB88-vdW": [-0.35, 0.55, 7.4, 8.5, 9.2], "RPBE": [-0.34, 0.55, 7.4, 8.4, 9.2], "bonds_at_the_saddle": "C–H 1.66 Å", "log10_prefactor": 13.3}, {"step": "C6H6* → C6H6(g)", "times": "7/3", "rev-vdW-DF2": [2.45, 2.45, -9.6, -5.1, -1.9], "r²SCAN+rVV10": [2.83, 2.83, -13.7, -8.5, -4.8], "optB88-vdW": [2.2, 2.2, -7.0, -2.9, -0.1], "RPBE": [0.64, 0.64, 9.6, 10.8, 11.6], "log10_prefactor": 16.4}, {"step": "CHC* + C* → CCHC*", "times": "43/3", "rev-vdW-DF2": [0.33, 1.23, 0.0, 2.3, 3.9], "r²SCAN+rVV10": [0.47, 1.34, -1.1, 1.4, 3.1], "optB88-vdW": [0.3, 1.25, -0.1, 2.2, 3.8], "RPBE": [0.27, 1.23, 0.1, 2.3, 3.9], "bonds_at_the_saddle": "C–C 1.90 Å", "log10_prefactor": 13.1}, {"step": "C* + H* → CH*", "times": "4/3", "rev-vdW-DF2": [-0.05, 0.79, 4.9, 6.4, 7.5], "r²SCAN+rVV10": [0.04, 0.86, 4.2, 5.8, 7.0], "optB88-vdW": [-0.11, 0.79, 5.0, 6.4, 7.5], "RPBE": [-0.12, 0.78, 5.1, 6.6, 7.6], "bonds_at_the_saddle": "C–H 1.62 Å", "log10_prefactor": 13.4}, {"step": "2 CH* → C2H2*", "times": "2/3", "rev-vdW-DF2": [0.42, 1.22, -0.2, 2.1, 3.7], "r²SCAN+rVV10": [0.53, 1.34, -1.6, 1.0, 2.7], "optB88-vdW": [0.45, 1.23, -0.4, 2.0, 3.6], "RPBE": [0.38, 1.17, 0.3, 2.5, 4.1], "bonds_at_the_saddle": "C–C 2.09 Å", "log10_prefactor": 12.8}, {"step": "C2H2* → CHC* + H*", "times": "2/3", "rev-vdW-DF2": [-0.07, 0.68, 7.3, 8.3, 9.1], "r²SCAN+rVV10": [-0.15, 0.65, 7.6, 8.6, 9.4], "optB88-vdW": [-0.02, 0.73, 6.7, 7.9, 8.8], "RPBE": [-0.01, 0.74, 6.6, 7.8, 8.7], "bonds_at_the_saddle": "C–H 1.59 Å", "log10_prefactor": 14.3}]}]}, "competing_reactions": {"fastest_steps_of_each_reactant_and_ligand": {"Ru(dmpd)2*": [{"step": "Ru(dmpd)2* → Ru(CH3C(CH)CHC(CH2)CH3)(dmpd)* + H*", "values": "as above"}, {"step": "Ru(dmpd)2* → Ru(dmpd)* + dmpd*", "note": "Its top isn't a converged saddle, but is held where a learned potential's was.", "rev-vdW-DF2": [-3.02, 0.3, 9.8, 10.3, 10.5], "r²SCAN+rVV10": [-3.33, 0.32, 9.7, 10.1, 10.4], "optB88-vdW": [-2.71, 0.31, 9.7, 10.1, 10.4], "RPBE": [-2.06, 0.36, 9.2, 9.7, 10.1], "log10_prefactor": 12.9}, {"step": "Ru(dmpd)2* + H* → Ru(dmpd)* + Hdmpd*", "note": "Its top isn't a converged saddle, but is held where a learned potential's was.", "rev-vdW-DF2": [-2.46, 6.2, 7.2, 7.9], "r²SCAN+rVV10": [-2.69, 0.62, 5.9, 6.9, 7.7], "optB88-vdW": [-2.31, 0.61, 6.0, 7.1, 7.8], "RPBE": [-1.69, 0.66, 5.4, 6.6, 7.4], "log10_prefactor": 12.4}, {"step": "Ru(dmpd)2* → Ru(dmpd)2(g)", "rev-vdW-DF2": [1.45, 1.45, 1.4, 4.2, 6.2], "r²SCAN+rVV10": [1.95, 1.95, -3.9, -0.2, 2.4], "optB88-vdW": [1.42, 1.42, 1.8, 4.5, 6.4], "RPBE": [-0.96, 0.0, 13.0, 13.1, 13.1], "log10_prefactor": 17.0}], "chd*": [{"step": "chd* → cyclo[CH2CHCHCHCHCH]* + H*", "rev-vdW-DF2": [-0.78, 0.02, 13.0, 13.1, 13.1], "r²SCAN+rVV10": [-0.83, 0.02, 13.0, 13.1, 13.1], "optB88-vdW": [-0.72, 0.09, 13.0, 13.1, 13.1], "RPBE": [-0.64, 0.1, 12.9, 12.9, 13.0], "bonds_at_the_saddle": "C–H 1.39 Å", "log10_prefactor": 13.2}, {"step": "chd* → chd(g)", "rev-vdW-DF2": [2.48, 2.48, -8.4, -3.8, -0.6], "r²SCAN+rVV10": [2.89, 2.89, -12.8, -7.4, -3.7], "optB88-vdW": [2.29, 2.29, -6.4, -2.1, 0.8], "RPBE": [0.72, 0.72, 10.3, 11.7, 12.6], "log10_prefactor": 18.0}], "dmpd*": [{"step": "dmpd* → CH3C(CH)CHC(CH2)CH3* + H*", "rev-vdW-DF2": [-0.44, 0.32, 10.8, 11.2, 11.5], "r²SCAN+rVV10": [-0.46, 0.3, 11.1, 11.5, 11.7], "optB88-vdW": [-0.41, 0.39, 10.1, 10.6, 11.0], "RPBE": [-0.43, 0.35, 10.5, 11.0, 11.3], "bonds_at_the_saddle": "C–H 1.56 Å", "log10_prefactor": 14.1}]}, "the_precursor_alone": {"about": "One dose and purge of the precursor on the clean face at 400 °C, in rev-vdW-DF2's simulation.", "gases_given_off_less_taken_up_per_nm2": {"H2(g)": 9.4, "Ru(dmpd)2(g)": -1.1, "C2H2(g)": 0.33}, "left_on_each_nm2": {"C2*": 4.6, "CH3C(C)C*": 0.98, "CHC*": 0.29, "CH*": 0.24}, "one_of_its_routes": "Ru(dmpd)2(g) → Ru(s) + 2 CH3C(C)C* + 8 H2(g) + 3 C2*", "steps": [{"step": "Ru(dmpd)2(g) → Ru(dmpd)2*", "values": "as above"}, {"step": "Ru(dmpd)2* → Ru(CH3C(CH)CHC(CH2)CH3)(dmpd)* + H*", "values": "as above"}, {"step": "Ru(CH3C(CH)CHC(CH2)CH3)(dmpd)* → Ru(dmpd)* + CH3C(CH)CHC(CH2)CH3*", "values": "as above"}, {"step": "Ru(dmpd)* → Ru(CH3C(CH)CHC(CH2)CH3)* + H*", "values": "as above"}, {"step": "Ru(CH3C(CH)CHC(CH2)CH3)* → Ru* + CH3C(CH)CHC(CH2)CH3*", "values": "as above"}, {"step": "CH3C(CH)CHC(CH2)CH3* → CH3C(C)CHC(CH2)CH3* + H*", "times": "2", "values": "as above"}, {"step": "CH3C(C)CHC(CH2)CH3* → CH3C(C)CHC(CH)CH3* + H*", "times": "2", "values": "as above"}, {"step": "CH3C(C)CHC(CH)CH3* → CH3C(C)CHC(C)CH3* + H*", "times": "2", "values": "as above"}, {"step": "CH3C(C)CHC(C)CH3* → CH3C(C)CH* + CH3CC*", "times": "2", "values": "as above"}, {"step": "CH3C(C)CH* → CH3C(C)C* + H*", "times": "2", "values": "as above"}, {"step": "CH3CC* → CH3C* + C*", "times": "2", "values": "as above"}, {"step": "CH3C* → CH2C* + H*", "times": "2", "values": "as above"}, {"step": "CH2C* → CHC* + H*", "times": "2", "values": "as above"}, {"step": "Ru* → Ru(s)", "values": "as above"}, {"step": "CHC* → C2* + H*", "times": "3", "rev-vdW-DF2": [0.48, 1.31, 0.7, 2.9, 4.5], "r²SCAN+rVV10": [0.42, 1.31, 0.7, 2.9, 4.5], "optB88-vdW": [0.52, 1.35, 0.3, 2.6, 4.2], "RPBE": [0.55, 1.37, 0.0, 2.4, 4.0], "bonds_at_the_saddle": "C–H 1.60 Å", "log10_prefactor": 14.4}, {"step": "C* + H* → CH*", "values": "as above"}, {"step": "CH* + C* → CHC*", "rev-vdW-DF2": [0.3, 1.35, -1.4, 1.1, 2.9], "r²SCAN+rVV10": [0.41, 1.48, -2.8, 0.0, 1.9], "optB88-vdW": [0.32, 1.36, -1.5, 1.1, 2.8], "RPBE": [0.26, 1.31, -0.9, 1.5, 3.2], "bonds_at_the_saddle": "C–C 2.12 Å", "log10_prefactor": 13.0}, {"step": "2 H* → H2*, with no saddle by assumption", "times": "8", "note": "Many starts of H2* fell apart as they relaxed on the learned potential PET-MAD, so the simulation lets it split and rejoin with no saddle, beside any path that has one. DFT didn't test that.", "reaction_energy_eV": {"rev-vdW-DF2": 0.71, "r²SCAN+rVV10": 0.77, "optB88-vdW": 0.67, "RPBE": 0.66}}, {"step": "H2* → H2(g)", "times": "8", "rev-vdW-DF2": [0.52, 0.52, 9.1, 9.9, 10.5], "r²SCAN+rVV10": [0.69, 0.69, 7.3, 8.5, 9.3], "optB88-vdW": [0.44, 0.44, 9.9, 10.6, 11.1], "RPBE": [0.28, 0.28, 11.6, 12.0, 12.3], "log10_prefactor": 14.5}]}, "by_thermodynamics": {"about": "Each reactant's most favourable overall reaction by itself or with the film, whatever its rate, among the calculated solids and this network's gases, by rev-vdW-DF2's free energy at 300 °C.", "Ru(dmpd)2": {"reaction": "Ru(dmpd)2(g) → Ru(s) + 17/2 C(s) + 11/2 CH4(g)", "electronic energy, and free energy at 200, 300 and 400 °C with each gas at 1 bar, in eV": {"rev-vdW-DF2": [-5.66, -8.75, -9.32, -9.88], "r²SCAN+rVV10": [-5.77, -8.85, -9.43, -9.98], "optB88-vdW": [-5.76, -8.85, -9.42, -9.97], "RPBE": [-5.35, -8.43, -9.01, -9.56]}, "agreement": "The functionals agree on the sign at 300 °C, where they differ by up to 0.42 eV, or 5% of its mean size."}, "chd": {"reaction": "chd(g) → 4 C(s) + 2 CH4(g)", "electronic energy, and free energy at 200, 300 and 400 °C with each gas at 1 bar, in eV": {"rev-vdW-DF2": [-2.61, -3.19, -3.29, -3.38], "r²SCAN+rVV10": [-2.76, -3.33, -3.44, -3.53], "optB88-vdW": [-2.65, -3.22, -3.32, -3.42], "RPBE": [-2.14, -2.71, -2.81, -2.91]}, "agreement": "The functionals agree on the sign at 300 °C, where they differ by up to 0.63 eV, or 20% of its mean size."}}, "decomposition_in_the_gas": {"method": "Single points in Gaussian bases in our DFT code, on PBE0-D3(BJ) structures, for the single steps that a search with the learned potential OrbMol-v2 found likeliest. Saddles have transition-state theory's rates, and bonds that break without one a ceiling, from rejoining at every collision. The rates are for 10 Pa of the vapour in 100 Pa of N2, and are forward ones alone, so less is lost where the products rejoin. Surfaces, chains and routes of several steps aren't counted, and can be far faster. Against 5 measured rates of silanes' and aluminium alkyls' eliminations at high pressure, the rates were off by a mean factor of 18.1 in ωB97M-V, 19.8 in PBE0-D3(BJ) and 86.0 in r²SCAN-D4. As free-energy barriers, in ωB97M-V, 8 differences between them of over 0.2 eV (0.68 on average) were 29% off, and 100% had the right sign. So ωB97M-V missed our pass mark (tenfold, with differences under 50% off and 85% right in sign). No transition metal's rate was checked, nor the slowing at low pressure. These rates aren't in the simulation.", "Ru(dmpd)2": {"fastest_at_400_°C": "Ru(dmpd)2 → Ru(CH3C(CH2)CHC(CH2)CH2) + Hdmpd", "log10 of a ceiling on the calculated channels' forward rate per second at 200, 300 and 400 °C": {"ωB97M-V": [-21.6, -14.0, -8.7], "PBE0-D3(BJ)": [-21.3, -13.8, -8.5], "r²SCAN-D4": [-21.9, -14.2, -8.9], "ωB97M(2)": [-26.0, -18.2, -12.5], "CCSD(T)": [-24.2, -16.2, -10.5]}}, "chd": {"fastest_at_400_°C": "chd → cyclo[CH2CHCHCHCHCH] + H", "doubts": ["A molecule with a ring or a multiple bond often falls apart fastest by a shift of hydrogen, a retro-ene step or its ring's opening, which the total lacks."], "log10 of a ceiling on the calculated channels' forward rate per second at 200, 300 and 400 °C": {"ωB97M-V": [-17.9, -11.9, -7.6], "PBE0-D3(BJ)": [-15.8, -10.2, -6.2], "r²SCAN-D4": [-14.8, -9.3, -5.4], "ωB97M(2)": [-18.4, -12.3, -7.9], "CCSD(T)": [-18.5, -12.3, -8.0]}}}}, "simulated_growth": {"about": "Simulated every 25 °C. Growth is the metal's atoms a nm² in the last cycle, and counts from 0.15. It's unlimited, as in chemical vapour deposition, if it's over 30 or if a dose of the precursor by itself still deposits over a quarter as much after 200 to 1,900 s of it, on the shared steps, which lack any traps or routes that this cycle's add. That deposit may then still be changing, by tenfold or more. What one reactant deposits otherwise is named at about that share, and etching is a net loss of the metal. Such rates assume an endless supply of gas. Self-limited growth needn't be saturated, since the cycle may clear the residues that stop a reactant by itself. A window is where growth is self-limited, the metal's share of the deposit is within 9 at.% of the film's, the precursor doesn't go on depositing with its residues, and no foreign solid is named. One is named only if it's favoured at the end of every dose (in unlimited growth, of the precursor's), among the elements and the incomplete set of compounds, nearly all binary, that were calculated. The face also has to hold over one atom a nm² of each of its foreign elements, even if only in whole ligands, so a solid may be favoured within a window too. Of several, the one that gains most for each of its atoms is named, though another may be more stable. Where the cycles swing, and no solid passes that test in all of them, one that passes it in over half of them is named. All four functionals put every checked deposition from a halide, a carbonyl or RuO4 too far uphill, by about half of its enthalpy's mean size, so a lack of growth, or etching, may be false even where they agree.", "doubt": "The precursor's carbon has no sink in the model's main runs, so any that stays shuts the face, and limits the growth by assumption. A lack of deposition by the precursor alone, or a window's upper end, is therefore no sign that it's stable. In the other limit, if its carbon can also become graphite with no barrier, which may be too easy, the precursor alone first goes on depositing at 200 °C in rev-vdW-DF2. Only bare C atoms and chains become graphite, so any other fragments can jam the face, and delay that by over 100 K.", "rev-vdW-DF2": {"outcomes": {"50 °C": "no growth of Ru", "75 to 600 °C": "no growth of Ru, with solid C favoured", "625 to 650 °C": "the equations couldn't be integrated"}, "°C": [100, 150, 200, 250, 300, 350, 400], "Ru in a cycle": [0.01, 0.0059, 0, 0, 0, 0, 0], "Ru from the precursor alone, with no sink for its carbon": [0, 0, 0, 0, 0, 0, 0], "Ru from the precursor alone, if its residues can form solids, and its carbon graphite, with no barrier": [0, 0, 1.3, 1.7, 190, 1700, 8800], "where_the_layer_swings_from_cycle_to_cycle_so_that_the_last_ones'_mean_is_given": "475 °C", "C left in broken ligands by its first dose": [18, 18, 17, 17, 17, 16, 14], "at_400_°C_where_the_cycles_give_no_growth": {"left_on_each_nm2": {"CCHCHC*": 3.8, "CCHCHCCHC*": 0.33, "CCHC*": 0.15}}}, "r²SCAN+rVV10": {"outcomes": {"50 °C": "no growth of Ru", "75 to 625 °C": "no growth of Ru, with solid C favoured", "650 °C": "the equations couldn't be integrated"}, "°C": [100, 150, 200, 250, 300, 350, 400], "Ru in a cycle": [0.059, 0, 0, 0, 0, 0, 0], "Ru from the precursor alone, with no sink for its carbon": [0, 0, 0, 0, 0, 0, 0], "Ru from the precursor alone, if its residues can form solids, and its carbon graphite, with no barrier": [0, 0, 0, 1.4, 1.8, 120, 2100], "C left in broken ligands by its first dose": [18, 18, 17, 17, 17, 17, 16], "at_400_°C_where_the_cycles_give_no_growth": {"left_on_each_nm2": {"CCHCHC*": 3.9, "CCHCHCCHC*": 0.27, "CCHC*": 0.12}}}, "optB88-vdW": {"outcomes": {"50 °C": "no growth of Ru", "75 to 600 °C": "no growth of Ru, with solid C favoured", "625 °C": "the equations couldn't be integrated", "650 °C": "no growth of Ru, with solid C favoured"}, "°C": [100, 150, 200, 250, 300, 350, 400], "Ru in a cycle": [0, 0, 0, 0, 0, 0, 0], "Ru from the precursor alone, with no sink for its carbon": [0, 0, 0, 0, 0, 0, 0], "Ru from the precursor alone, if its residues can form solids, and its carbon graphite, with no barrier": [0, 0, 1.1, 6.4, 69, 420, 2000], "C left in broken ligands by its first dose": [18, 18, 17, 17, 17, 15, 13], "at_400_°C_where_the_cycles_give_no_growth": {"left_on_each_nm2": {"CCHCHC*": 3.9, "CCHCHCCHC*": 0.24, "CCHC*": 0.15}}}, "RPBE": {"outcomes": {"50 to 75 °C": "no growth of Ru", "100 to 650 °C": "no growth of Ru, with solid C favoured"}, "°C": [100, 150, 200, 250, 300, 350, 400], "Ru in a cycle": [0, 0, 0, 0, 0, 0, 0], "Ru from the precursor alone, with no sink for its carbon": [0, 0, 0, 0, 0, 0, 0], "Ru from the precursor alone, if its residues can form solids, and its carbon graphite, with no barrier": [0, 0, 0, 0, 0, 0, 0], "C left in broken ligands by its first dose": [0, 0, 0, 0, 0, 0, 0], "at_400_°C_where_the_cycles_give_no_growth": {"left_on_each_nm2": {"C*": 3.2, "CCHC*": 0.41, "CCHCHC*": 0.3, "C2*": 0.23}, "most_limiting_step": "The face is still slowly filling with C, of which the doses remove less than they bring."}}, "rev-vdW-DF2, if every adsorbate crowds every other": {"50 to 625 °C": "no growth of Ru, with solid C favoured", "650 °C": "the equations couldn't be integrated"}}, "one_simulated_cycle": {"about": "Cycle 24 of rev-vdW-DF2's simulation at 400 °C, on each nm². Only the largest amounts are given.", "doses": [{"dose": "Ru(dmpd)2", "gases_given_off_less_taken_up": {}, "left_after_its_purge": {"CCHCHC*": 3.8, "CCHCHCCHC*": 0.34, "CCHC*": 0.17}}, {"dose": "chd", "gases_given_off_less_taken_up": {"chd(g)": -6200, "C6H6(g)": 6200, "H2(g)": 6200}, "left_after_its_purge": {"CCHCHC*": 3.8, "CCHCHCCHC*": 0.33, "CCHC*": 0.15}}]}, "simulated_window_up_to_400_°C": {"rev-vdW-DF2": "none", "r²SCAN+rVV10": "none", "optB88-vdW": "none", "RPBE": "none", "agreement": "No functional has one.", "rev-vdW-DF2, if every adsorbate crowds every other": "none"}}